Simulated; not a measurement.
{"formula": "In4(P2S6)3", "space_group": "P2_1/c", "property": "an insulator's band gap by Slater's half-occupation idea, a semilocal stand-in for GW", "method": {"name": "the DFT-1/2 method, starting from the crystal as relaxed in r²SCAN+rVV10", "program": "VASP 6.6.1; Quantum ESPRESSO 7.5 for the free atoms' tabulated potentials", "run_in": "PBEsol-1/2", "in_general": "Ferreira, Marques and Teles's method (2008) adds to PBEsol the change in an atom's potential on losing half an electron, cut off to give the widest gap. It is self-consistent, without spin–orbit coupling. Quantum ESPRESSO's atomic code gives that change in the potential, and VASP the levels. Our own scripts trim the change, add it to the PAW data, choose the shells and radii, and find the band edges.", "caveats": ["Its base functional and its rule for d shells were kept here partly because the alternatives overshot measured gaps further, and this crystal may have been among those compared."]}, "structure": {"cell": {"a": 6.854, "b": 10.537, "c": 18.248, "beta": 107.34}, "sites": [["In", "4e", 0.0004, 0.1497, 0.3242], ["In", "4e", 0.002, 0.179, 0.0107], ["P", "4e", 0.1691, 0.0085, 0.8533], ["P", "4e", 0.1711, 0.5129, 0.6861], ["P", "4e", 0.1704, 0.0035, 0.516], ["S", "4e", 0.2463, 0.5057, 0.584], ["S", "4e", 0.2469, 0.5107, 0.9184], ["S", "4e", 0.2465, 0.1739, 0.9158], ["S", "4e", 0.2538, 0.0183, 0.7571], ["S", "4e", 0.2517, 0.6579, 0.0818], ["S", "4e", 0.2587, 0.6523, 0.4136], ["S", "4e", 0.2581, 0.6734, 0.7459], ["S", "4e", 0.2601, 0.1487, 0.2448], ["S", "4e", 0.2606, 0.1554, 0.5851]], "relaxed_in": "r²SCAN+rVV10", "starting_structure": "a measured one from the Crystallography Open Database"}, "values": {"band_gap_in_PBEsol-1/2_in_eV": 2.47, "excess_of_the_least_direct_gap_over_the_band_gap_in_PBEsol-1/2_in_eV": 0.05}, "notes_on_the_results": {"notes": ["Band gap in PBEsol-1/2, by VASP, on the structure that r²SCAN+rVV10 gave: 2.47 eV, indirect, from the zone-boundary point k = (0.5, 0, 0) to Γ. The least direct gap is 2.52 eV, at Γ. Here k is in the reciprocal axes of the conventional cell.", "In plain PBEsol, the valence top's projection on the atoms' orbitals is 97% S p. Half an electron was taken from S 3p.", "The radius was scanned on a coarser k-mesh, where plain PBEsol gives a gap of 1.44 eV. With S 3p's potential cut off at 1.57, 1.83 and 2.14 Å, the gap is 2.28, 2.47 and 2.30 eV, so 1.84 Å was taken, at the peak of a curve through those.", "With the correction, the projection is 96% S p at the valence top, and 44% In s, 24% S p and 17% S s at the conduction bottom.", "Band gap in r²SCAN+rVV10 itself, by our DFT code in the ground state: 1.93 eV, indirect, from the zone-boundary point k = (0.5, 0, 0) to Γ."]}, "run_times": {"this_calculation": ["VASP, PBEsol-1/2 ground state and band-edge search, with the coarser runs that choose the correction (56 atoms, 12 k-points): 2.0 h on 16 vCPUs (AMD EPYC)."]}}